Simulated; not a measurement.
{"formula": "CH6O8P2Pu", "space_group": "P2_1/c", "property": "effective masses", "method": {"name": "r²SCAN+rVV10 without spin–orbit coupling or phonons, as the bare bands' conductivity masses, averaged over each edge's carriers at 300 K", "program": "The DFT code and BoltzTraP2 26.3.1"}, "notes": ["A carrier's mass is the harmonic mean over directions.", "The distance to the next band is the least at one k-point, among the states within 0.1 eV of the edge.", "A density-of-states mass is that of one band with both spins which would hold as many carriers.", "The moments are held in their order, which a real crystal may have lost at 300 K. Another order, even of nearly the same energy, can halve or double a heavy mass.", "Values are capped at 50 mₑ. A heavier mass is only rough, and the interpolation's noise can make it far too light.", "In reality an actinide's 5f bands are much changed by spin–orbit coupling and by correlation, which are left out, so the figures for any edge that is made of them are only a rough guide.", "Coordinates of k are in the reciprocal axes of the conventional cell.", "The remaining notes are on the crystal's structure and ground state.", "A partly filled 5f shell has several states in r²SCAN, and a calculation can end in one that is up to 0.1 eV per atom above the lowest, with another gap and another ranking of the magnetic orders.", "r²SCAN puts the filled 5f levels of plutonium too high and the empty ones too low, so the real gap may be much wider than r²SCAN's, as it was by 1.5 to 2 eV in our tests of three dioxides.", "r²SCAN+rVV10 can choose the wrong magnetic order, or give one to a crystal that really has none."], "caution": "Some of these results are doubtful; see the notes after them.", "values": {"electron_mass_mₑ": 44, "electron_masses_by_direction_mₑ": {"at 10° from c": 28, "along b": "over 50", "at 10° from the normal to the bc plane": "over 50"}, "electron_density_of_states_mass_mₑ": 13, "effective_density_of_conduction_states_at_300_K_per_cm3": 1.2e+21, "conduction_bottom_at": "near k = (0.26, 0, −0.04)", "distance_to_the_next_conduction_band_of_its_spin_eV": 0.0, "distance_to_the_conduction_bottom_of_the_other_spin_eV": 0.95, "hole_mass_mₑ": 14, "hole_masses_by_direction_mₑ": {"at 17° from [101]": 6.5, "at 20° from a": 32, "along b": 32}, "hole_density_of_states_mass_mₑ": 9.4, "effective_density_of_valence_states_at_300_K_per_cm3": 7.3e+20, "valence_top_at": "near k = (0.33, 0.01, −0.77)", "distance_to_the_next_valence_band_of_its_spin_eV": 0.0, "distance_to_the_valence_top_of_the_other_spin_eV": 0.62}, "structure": {"cell": {"a": 5.131, "b": 8.198, "c": 17.078, "beta": 104.67}, "sites": [["Pu", "4e", 0.2275, 0.169, 0.3709], ["H", "4e", 0.0775, -0.019, 0.8434], ["H", "4e", 0.2003, -0.0175, 0.9382], ["H", "4e", 0.2205, 0.7253, 0.5198], ["H", "4e", 0.3038, 0.5721, 0.5694], ["H", "4e", 0.3404, 0.1433, 0.1576], ["H", "4e", 0.396, 0.7234, 0.3817], ["C", "4e", 0.4445, 0.2543, 0.1477], ["P", "4e", 0.224, 0.1123, 0.578], ["P", "4e", 0.3924, 0.6616, 0.7551], ["O", "4e", 0.0235, 0.5718, 0.8915], ["O", "4e", 0.0777, 0.0392, 0.8929], ["O", "4e", 0.1626, 0.7202, 0.2177], ["O", "4e", 0.1441, 0.296, 0.9973], ["O", "4e", 0.2814, 0.4933, 0.7682], ["O", "4e", 0.3609, 0.6411, 0.5306], ["O", "4e", 0.3875, 0.5415, 0.0718], ["O", "4e", 0.4085, 0.1485, 0.7976]], "relaxed_in": "r²SCAN+rVV10", "starting_structure": "a measured one from the Crystallography Open Database"}, "ground_state": {"method": "r²SCAN+rVV10", "program": "dft", "energy_above_hull_meV_per_atom": 68, "magnetic_order": "ferromagnetic", "kind_of_order_is_decided_in_this_method": false}, "notes_on_the_results": {"notes": ["The conduction band comes within 0.02 eV of its bottom at a point near k = (0.33, 0.01, −0.77) too.", "Electrons, whose edge lies at a point near k = (0.26, 0, −0.04): 27.5 mₑ at 10° from c, 57 along b and 74 at 10° from the normal to the bc plane, with a harmonic mean of 44.5. Their band comes within 0.02 eV of that edge at a point near k = (0.33, 0.01, −0.77), where the gap counts as direct. Their density-of-states mass, that of one band with both spins which would hold as many carriers as all their valleys do, is 13.0 mₑ. At the edge's own wavevector, the next band of its spin lies 0.05 eV higher. Among the states within 0.1 eV of the edge, that vertical distance falls to zero. The other spin's edge lies about 0.95 eV higher.", "The gap of these bands, 1.57 eV, is well under HSE06's, 3.31, so their edges may be other states than the real ones, or have other shapes.", "The remaining notes are on the crystal's structure and ground state.", "The ground state's moments on plutonium are the spins alone, without the orbital moments that spin–orbit coupling brings. The real moments on plutonium, and their order, may be quite different, or they may vanish.", "The magnetic order is undecided, since the lowest states are too close to rank with confidence."], "on_the_method": {"known_error": "We have no test on magnets or on bands as narrow as its electrons' and holes', whose masses depend strongly on the functional, and whose real carriers often hop as small polarons."}}, "run_times": {"this_property": ["r²SCAN+rVV10 single point with band energies, 8 runs (72 atoms, 64 k-points, spin-polarised): from 4.8 min (bands at 2 k-points) to 9.6 min (bands at 185 k-points) on 16 vCPUs (AMD EPYC), summing to 65 min.", "BoltzTraP2, band interpolation and Boltzmann transport (72 atoms, 26 bands, 379 irreducible k-points): 8 s on 4 vCPUs (AMD EPYC).", "Together these used 17 vCPU-hours."]}}